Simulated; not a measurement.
{"formula": "La3Nb2N5Se2", "space_group": "I4/mmm", "property": "orbital make-up of the electronic states", "method": {"name": "r²SCAN, with Löwdin's projections of the states", "program": "our DFT code", "known_error": "In our tests on 61 crystals, our DFT code and VASP agreed within 0.05 eV on a centre and 1 point on a share nine times in ten, but another choice of orbitals often changes a share by 10 to 60% of itself, and typically moves a centre by 0.1 eV, or by 0.3 for an early metal's d and 0.7 for a metal's p."}, "notes": ["Our DFT code projects the states on free atoms' orbitals, made orthogonal by Löwdin's method, and our own script averages over energy, so counts and shares are approximate.", "A shell's centre is the mean energy of the middle 80% of its filled states, over all its element's atoms, and its marks are the means around their 10% and 90% points. Its count includes its share of the bonds, so a formally empty shell has one too.", "What a shell has below the lowest energy that is counted, as in the 2s bands of N, O and F, is left out, so its count can be short.", "Energies are from the valence-band top, and states are counted down to −12 eV. A shell may have gaps between its marks, so its centre is a mean and needn't be a level. Weight in a distant band can pull a mark far out, and the centre too.", "The shares of the highest filled and the lowest empty state are means over any states that are degenerate with them. Those within 0.3 eV can differ, since a flatter band nearby can outweigh that state.", "The rest of the states lies in shells that aren't named, such as most elements' outer s, or in no orbital, as between the atoms. Most metals' empty p shells aren't projected on, so their neighbours' counts and shares take in part of that weight.", "The d shell of La is wide enough to take in part of the neighbours' states, so its weight in the filled states can be too high.", "The f shell of La is empty in the free atom, so its count is mixed in from other states, and its weight in the filled states depends much on the projection.", "r²SCAN puts the empty f levels of La too low, so their share of the lowest empty states can be too high.", "These states are calculated without spin–orbit coupling, which would split Se 4p."], "caution": "The crystal's structure or ground state is in some doubt; see the notes after the results.", "structure": {"cell": {"a": 4.118, "c": 24.051}, "sites": [["La", "2a", 0, 0, 0], ["La", "4e", 0, 0, 0.1608], ["Nb", "4e", 0, 0, 0.419], ["N", "2b", 0, 0, 0.5], ["N", "8g", 0, 0.5, 0.0891], ["Se", "4e", 0, 0, 0.2979]], "relaxed_in": "r²SCAN", "starting_structure": "a calculated one from the Alexandria database"}, "values": {"filled_shells": {"La 5d": {"electrons_per_atom": 1.4, "centre_eV": -2.93, "lower_mark_eV": -5.9, "upper_mark_eV": -1.2}, "La 4f": {"electrons_per_atom": 0.2, "centre_eV": -1.74, "lower_mark_eV": -3.9, "upper_mark_eV": -0.6}, "Nb 4d": {"electrons_per_atom": 2.9, "centre_eV": -4.11, "lower_mark_eV": -5.1, "upper_mark_eV": -2.2}, "N 2p": {"electrons_per_atom": 4.0, "centre_eV": -2.95, "lower_mark_eV": -4.9, "upper_mark_eV": -0.9}, "Se 4p": {"electrons_per_atom": 4.6, "centre_eV": -1.9, "lower_mark_eV": -3.4, "upper_mark_eV": -0.7}}, "shares_within_0.3_eV_of_the_valence_band_top_percent": {"N 2p": 47, "Se 4p": 40, "Nb 4d": 4, "La 4f": 3, "La 5d": 3, "the rest": 3}, "shares_within_0.3_eV_of_the_conduction_band_bottom_percent": {"Nb 4d": 76, "La 5d": 12, "N 2p": 8, "La 4f": 4, "Se 4p": 1, "the rest": 1}, "shares_of_the_highest_filled_state_percent": {"Se 4p": 53, "N 2p": 41, "La 4f": 3, "the rest": 3}, "shares_of_the_lowest_empty_state_percent": {"Nb 4d": 84, "La 5d": 15, "La 4f": 1}}, "ground_state": {"method": "r²SCAN", "program": "our DFT code", "energy_above_hull_meV_per_atom": 0, "magnetic_order": "none"}, "notes_on_the_results": {"notes": ["The remaining notes are on the crystal's structure and ground state.", "In r²SCAN, a gap as narrow as this crystal's is often half the real one, or less."]}, "run_times": {"this_property": ["Our DFT code, r²SCAN single point with density of states (12 atoms, 9×9×9 k-mesh, 14×14×14 k-mesh for the density of states): 29 s on 16 vCPUs (AMD EPYC)."]}}